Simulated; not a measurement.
{"formula": "Ba2YS3", "space_group": "C2/m", "property": "lattice thermal conductivity", "of": {"temperature_K": 600}, "method": {"name": "the phonons' Boltzmann equation with three-phonon, four-phonon and isotope scattering but none by electrons, and wave-like tunnelling between branches, on forces from r²SCAN+rVV10", "program": "The DFT code, phono3py 4.13 and FourPhonon 1.3, with our own scripts for the force constants", "known_error": "In our test on six metals, against the lattice's part in published calculations that have the electrons' scattering, three came within 15% and three were about 2 to 4 times too high, and four carbides and nitrides that we checked for their high values were 4 to 9 times too high."}, "notes": ["The crystal is taken as perfectly ordered, and any mixing of its elements on one kind of site, as in a solid solution, would usually lower the conductivity, and greatly if their masses differ widely.", "The conductivity is a mean over directions, for the perfect lattice as it is at 0 K, whether or not that survives to this temperature.", "The force constants were fitted to the forces in 118 randomly displaced supercells, without the long-range forces of Born charges, which need a gap.", "The strongest bonds set the cubic forces' share, which says little of a loosely held atom.", "The carriers' medians are weighted by the heat that each mode carries, and that of the free path needn't be the product of the other two. These medians follow whichever modes still carry the heat, so more scattering can raise them.", "Branches are counted from the lowest at each wavevector.", "The phonons' mesh has 810 wavevectors, and a listed mode's share of the heat is that of all its equivalent wavevectors together. The modes nearest Γ also stand for the longer waves that the mesh misses, so their shares, and those of the lowest frequencies, depend on the mesh.", "Tunnelling between branches is in the conductivity, and is left out of the shares of the heat and of the medians.", "An element's sites are numbered in the order in which the structure lists them.", "The heat capacity and the diffusivity too are the vibrations' alone.", "The supercells' electrons are smeared by 0.2 eV, which weakens any anomaly that comes from the Fermi surface.", "Wavevectors q are in the reciprocal axes of the conventional cell. After ≡ comes the shortest equivalent one."], "caution": "Some of these results are doubtful; see the notes after them.", "structure": {"cell": {"a": 7.355, "b": 12.73, "c": 7.515, "beta": 109.11}, "sites": [["Ba", "2a", 0, 0, 0], ["Ba", "2d", 0, 0.5, 0.5], ["Ba", "4g", 0, 0.34, 0], ["Y", "4h", 0, 0.1677, 0.5], ["S", "4i", 0.2125, 0, 0.7151], ["S", "8j", 0.2461, 0.1798, 0.2784]], "relaxed_in": "r²SCAN+rVV10", "starting_structure": "a guess, made by putting other elements into a known structure and scaling its cell"}, "values": {"conductivity_W_per_m_K": 2.9, "conductivity_by_axis_W_per_m_K": {"a": 3.0, "b": 2.9, "c": 2.8}, "isotopically_pure_conductivity_W_per_m_K": 2.9, "conductivity_in_100_nm_grains_W_per_m_K": 2.0, "conductivity_by_axis_within_one_100_nm_grain_W_per_m_K": {"a": 2.1, "b": 2.0, "c": 1.9}, "frequency_below_which_heat_is_carried_in_100_nm_grains_cm-1": {"50%": 55, "90%": 91}, "percent_of_heat_by_the_lowest_three_branches_in_100_nm_grains": 79, "lattice_thermal_diffusivity_mm2_per_s": 2.0, "isochoric_heat_capacity_MJ_per_m3_K": 1.47, "heat_carriers": {"median_free_path_nm": 32, "median_speed_km_per_s": 2.3, "median_lifetime_ps": 12, "percent_of_heat_capacity_that_carries_half_the_heat": 1.4}, "frequency_below_which_heat_is_carried_cm-1": {"50%": 49, "90%": 83}, "percent_of_heat_by_frequency_cm-1": {"0 to 20": 12, "20 to 40": 27, "40 to 60": 33, "60 to 80": 18, "80 to 100": 6, "100 to 120": 3, "over 120": 2}, "percent_of_heat_by_branch": {"1": 38, "2": 24, "3": 24, "4": 2, "5": 2, "6": 1, "7 to 36": 10}, "modes_that_carry_the_most_heat": [{"branch": 3, "at": "q = (0, 0, 1/9)", "equivalent_wavevectors": 2, "frequency_cm-1": 24, "speed_km_per_s": 4.5, "lifetime_ps": 73, "percent_of_heat": 2.9}, {"branch": 3, "at": "q = (1/9, 0, 0)", "equivalent_wavevectors": 2, "frequency_cm-1": 24, "speed_km_per_s": 4.4, "lifetime_ps": 72, "percent_of_heat": 2.8}, {"branch": 2, "at": "q = (1/9, 0, −1/9)", "equivalent_wavevectors": 2, "frequency_cm-1": 14, "speed_km_per_s": 2.2, "lifetime_ps": 210, "percent_of_heat": 2.2}, {"branch": 1, "at": "q = (0, 1/5, 0)", "equivalent_wavevectors": 2, "frequency_cm-1": 12, "speed_km_per_s": 2.3, "lifetime_ps": 180, "percent_of_heat": 1.9}, {"branch": 1, "at": "q = (0, 1/5, 1/9)", "equivalent_wavevectors": 4, "frequency_cm-1": 17, "speed_km_per_s": 2.5, "lifetime_ps": 92, "percent_of_heat": 1.9}, {"branch": 1, "at": "q = (1/9, 1/5, 0)", "equivalent_wavevectors": 4, "frequency_cm-1": 17, "speed_km_per_s": 2.4, "lifetime_ps": 84, "percent_of_heat": 1.7}, {"branch": 1, "at": "q = (1/9, 0, −1/9)", "equivalent_wavevectors": 2, "frequency_cm-1": 14, "speed_km_per_s": 2.2, "lifetime_ps": 160, "percent_of_heat": 1.6}, {"branch": 3, "at": "q = (0, 1/5, 0)", "equivalent_wavevectors": 2, "frequency_cm-1": 25, "speed_km_per_s": 4.7, "lifetime_ps": 27, "percent_of_heat": 1.2}], "heat_capacity_weighted_anharmonic_linewidth_percent_of_frequency": 2.8, "that_linewidth_without_four_phonon_scattering_percent": 1.3, "cubic_forces_at_classical_thermal_displacements_percent_of_harmonic": 25, "four_phonon_percent_of_heat_carrying_phonons_scattering": 12, "tunnelling_percent_of_conductivity": 5}, "ground_state": {"method": "r²SCAN+rVV10", "program": "dft", "energy_above_hull_meV_per_atom": 37, "magnetic_order": "none"}, "notes_on_the_results": {"notes": ["Its phonons live so long that scattering by electrons, which is left out, may well dominate. So the conductivity may be several times too high, and fall too fast with temperature.", "In r²SCAN+rVV10 the crystal has no gap, or one of under 0.1 eV. Heat that electrons carry, which is most of a good metal's, is left out, and so is their scattering of phonons. In our test, InAs, InSb and black phosphorus, whose calculated gaps are under 0.1 eV, came within 13% of their measured conductivities. Cu, TiC and θ-TaN came within 15% of the lattice's part in published calculations that have that scattering, but W was 4 times as high. Al was about 2 to 3.5 times as high as published even without it. TiN, HfN, TaC and NbC, which were checked for their high values, were 4 to 9 times as high as published lattice parts.", "The conductivity would be 15% higher without four-phonon scattering, and unchanged in the relaxation-time approximation.", "Our own correction for the longest sound waves, which phono3py's mesh samples poorly, gives 10% of the conductivity.", "The grains' walls are taken to scatter every phonon. The conductivity in grains includes 0.14 W/(m K) of tunnelling, which was calculated again with the walls' scattering added to the modes' widths. The values by axis within one grain include tunnelling.", "Tunnelling isn't calculated again for the mean values without four-phonon scattering and with one isotope of each element, but is held at 0.14 W/(m K).", "By the fitted force constants, the lowest optical mode at Γ is 81 cm⁻¹, with 88% of its kinetic energy on Ba (45% on Ba1 and 34% on Ba3); and the lowest mode of the waves that double the cell, at the zone-boundary point q = (1, 0, 0) ≡ (0, 1, 0), is 52 cm⁻¹, with 80% of its kinetic energy on Ba (30% on Ba2 and 27% on Ba1) and 14% on S (11% on S1). A mode can be low because its atoms are heavy, so these shares needn't show which atom is held most loosely.", "A separate calculation of its harmonic spectrum, by frozen waves, found no imaginary mode at its own wavevectors."]}, "run_times": {"this_property": ["Drawing of randomly displaced supercells: 2 s on 4 vCPUs (AMD EPYC).", "r²SCAN+rVV10 single point, 122 runs: from 12 s (36 atoms, 18 k-points) to 1.8 min (60 atoms, 24 k-points) on 16 vCPUs (Intel Xeon), summing to 80 min.", "phono3py and FourPhonon, phonon Boltzmann transport with three-phonon scattering and randomly sampled four-phonon processes, after a fit of force constants to given forces (12 atoms, 810 three-phonon q-points): 5.8 min on 16 vCPUs (AMD EPYC).", "Together these used 23 vCPU-hours."]}}